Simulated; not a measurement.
{"formula": "Ba3Lu4O9", "space_group": "R32", "property": "effective masses", "method": {"name": "r²SCAN without spin–orbit coupling or phonons, as the bare bands' conductivity masses, averaged over each edge's carriers at 300 K", "program": "The DFT code and BoltzTraP2 26.3.1"}, "notes": ["A carrier's mass is the harmonic mean over directions.", "The distance to the next band is the least at one k-point, among the states within 0.1 eV of the edge.", "r²SCAN puts lutetium's filled 4f level too high, so it may form the valence top here or mix into it, where a real crystal's doesn't.", "The remaining notes are on the crystal's structure and ground state.", "The gap in r²SCAN is typically 20 to 30% too narrow, by our tests."], "caution": "Some of these results are doubtful; see the notes after them.", "structure": {"cell": {"a": 6, "c": 24.89}, "sites": [["Ba", "3a", 0, 0, 0], ["Ba", "6c", 0, 0, 0.4183], ["Lu", "6c", 0, 0, 0.157], ["Lu", "6c", 0, 0, 0.2819], ["O", "9d", 0.5498, 0, 0], ["O", "18f", 0.0122, 0.4611, 0.4436]], "relaxed_in": "r²SCAN", "starting_structure": "a calculated one from the Open Quantum Materials Database"}, "values": {"electron_mass_mₑ": 1.4, "electron_masses_by_direction_mₑ": {"in the ab plane": 1.9, "along c": 0.93}, "electron_density_of_states_mass_mₑ": 1.4, "effective_density_of_conduction_states_at_300_K_per_cm3": 3.9e+19, "conduction_bottom_at": "Γ", "distance_to_the_next_conduction_band_eV": 0.89, "hole_mass_mₑ": 3.2, "hole_masses_by_direction_mₑ": {"in the ab plane": 6.0, "along c": 1.7}, "hole_density_of_states_mass_mₑ": 3.2, "effective_density_of_valence_states_at_300_K_per_cm3": 1.5e+20, "valence_top_at": "Γ", "distance_to_the_next_valence_band_eV": 0.0}, "ground_state": {"method": "r²SCAN", "program": "dft", "energy_above_hull_meV_per_atom": 8, "magnetic_order": "none"}, "notes_on_the_results": {"notes": ["The remaining notes are on the crystal's structure and ground state.", "The crystal lies 8 meV per atom above another structure of this formula, one from the Materials Project in space group R3."], "on_the_method": {"known_error": "We have no test on bands as narrow as its holes', whose masses depend strongly on the functional, and whose real carriers often hop as small polarons, while in our tests the electrons' masses of 12 semiconductors were 8% off HSE06's."}}, "run_times": {"this_property": ["r²SCAN single point with band energies (16 atoms, 49 k-points, bands at 28 k-points): 32 s on 4 vCPUs (Intel Xeon).", "r²SCAN single point with band energies, 5 runs (16 atoms, 49 k-points): from 13 s (bands at 50 k-points) to 84 s (bands at 320 k-points) on 16 vCPUs, summing to 3.4 min.", "BoltzTraP2, band interpolation and Boltzmann transport (16 atoms, 9 bands, 375 irreducible k-points): 15 s on 4 vCPUs (Intel Xeon).", "Together these used 58 vCPU-minutes."]}}